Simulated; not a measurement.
{"formula": "Sr2ZnGe3", "space_group": "P6_3/mmc", "property": "Bader charges", "method": {"name": "r²SCAN, with Bader's analysis of the density", "program": "our DFT code", "known_error": "In our tests on over 100 crystals, our DFT code's and VASP's mean charges of an element differed by 0.01 e in the median, and by about 0.3 e at most, in perchlorates, where our DFT code's match a calculation with all the electrons."}, "notes": ["Sites are numbered by element in the order of the structure's list, and are given only where an element's atoms differ by 0.05 e or more.", "A Bader charge is not an oxidation state: in a salt it's usually smaller, and in an alloy it also counts how the atoms share the space.", "Our own script averages the atoms' charges, and gives any maximum of the density on a bond between two like atoms of a non-metal or metalloid to those atoms.", "Electrons between the atoms, as in an electride, count as an atom's unless the density has a maximum there."], "caution": "The crystal's structure or ground state is in some doubt; see the notes after the results.", "structure": {"cell": {"a": 4.262, "c": 18.937}, "sites": [["Sr", "4e", 0, 0, 0.1312], ["Zn", "2c", "1/3", "2/3", 0.25], ["Ge", "2d", "1/3", "2/3", 0.75], ["Ge", "4f", "1/3", "2/3", 0.0249]], "relaxed_in": "r²SCAN", "starting_structure": "a calculated one, made by putting other elements into a structure from the Materials Project or the Crystallography Open Database and relaxing it with the learned potential PET-OMat"}, "values": {"mean_charges_e": {"Sr": 1.38, "Zn": -0.13, "Ge": -0.87}, "charges_of_unlike_sites_e": {"Ge1": -1.26, "Ge2": -0.68}, "mean_basin_volumes_Å3": {"Sr": 19.9, "Zn": 19.7, "Ge": 29.8}}, "ground_state": {"method": "r²SCAN", "program": "our DFT code", "energy_above_hull_meV_per_atom": 3, "magnetic_order": "none"}, "notes_on_the_results": {"notes": ["The remaining notes are on the crystal's structure and ground state.", "The ground state's bands, in r²SCAN, touch or overlap only slightly, and that functional can close a real gap."]}, "run_times": {"this_property": ["Our DFT code, r²SCAN single point with Bader charges (12 atoms, 432 k-points): 29 s on 4 vCPUs (AMD EPYC)."]}}